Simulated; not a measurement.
{"formula": "Zn2Ti3O8", "space_group": "C2/m", "property": "effective masses", "method": {"name": "r²SCAN without spin–orbit coupling or phonons, as the bare bands' conductivity masses, averaged over each edge's carriers at 300 K", "program": "The DFT code and BoltzTraP2 26.3.1", "known_error": "In our tests against HSE06 with spin–orbit coupling, r²SCAN's mean masses were 8% off for the electrons of 12 semiconductors and 13% off for the holes of nine, which were mostly too light."}, "notes": ["A carrier's mass is the harmonic mean over directions.", "The distance to the next band is the least at one k-point, among the states within 0.1 eV of the edge.", "Coordinates of k are in the reciprocal axes of the conventional cell.", "The remaining notes are on the crystal's structure and ground state.", "The gap in r²SCAN is typically 20 to 30% too narrow, by our tests."], "structure": {"cell": {"a": 10.193, "b": 5.997, "c": 5.074, "beta": 111.5}, "sites": [["Zn", "4i", 0.3157, 0, 0.846], ["Ti", "2a", 0, 0, 0], ["Ti", "4h", 0, 0.2661, 0.5], ["O", "4i", 0.1112, 0, 0.7495], ["O", "4i", 0.3898, 0, 0.2744], ["O", "8j", 0.1062, 0.2319, 0.2573]], "relaxed_in": "r²SCAN", "starting_structure": "a calculated one from the Alexandria database"}, "values": {"electron_mass_mₑ": 1.7, "electron_masses_by_direction_mₑ": {"along b": 1.1, "at 23° from the normal to the ab plane": 1.5, "at 23° from a": 4.7}, "electron_density_of_states_mass_mₑ": 1.8, "effective_density_of_conduction_states_at_300_K_per_cm3": 6e+19, "conduction_bottom_at": "Γ", "distance_to_the_next_conduction_band_eV": 0.47, "hole_mass_mₑ": 2.3, "hole_masses_by_direction_mₑ": {"at 19° from the normal to the bc plane": 1.3, "at 19° from c": 2.5, "along b": 6.0}, "hole_density_of_states_mass_mₑ": 4.0, "effective_density_of_valence_states_at_300_K_per_cm3": 2e+20, "valence_top_at": "near k = (0, 0.39, 0)", "distance_to_the_next_valence_band_eV": 0.17}, "ground_state": {"method": "r²SCAN", "program": "dft", "energy_above_hull_meV_per_atom": 47, "magnetic_order": "none"}, "notes_on_the_results": {"notes": ["The remaining notes are on the crystal's structure and ground state.", "The crystal lies 47 meV per atom above another structure of this formula, one from the Materials Project in space group P4_332."]}, "run_times": {"this_property": ["r²SCAN single point with band energies, 5 runs (13 atoms, 64 k-points): from 7 s (bands at 112 k-points) to 11 s (bands at 320 k-points) on 16 vCPUs (AMD EPYC), summing to 48 s.", "r²SCAN single point with band energies (13 atoms, 64 k-points, bands at 1 k-point): 6 s on 4 vCPUs (AMD EPYC).", "BoltzTraP2, band interpolation and Boltzmann transport (13 atoms, 7 bands, 621 irreducible k-points): 11 s on 4 vCPUs (Intel Xeon).", "Together these used 14 vCPU-minutes."]}}